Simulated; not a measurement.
{"formula": "Ba3Y2O6", "space_group": "I4/mmm", "property": "Seebeck coefficient against doping and temperature", "of": {"carriers": "electrons"}, "method": {"name": "Boltzmann equation at a constant relaxation time, on HSE06's bands with spin–orbit coupling, as our own script fitted them to its levels and r²SCAN's", "program": "The DFT code and BoltzTraP2 26.3.1", "known_error": "In our only tests with gaps over 1 eV in r²SCAN, on three oxides and TiCoSb, whose gaps reach 2.2 eV, it fell short of all 14 measured coefficients, typically by a third. Our checks add no k-points between the lines that a note describes, so a value can occasionally be off by several times what they show, above all where many bands cross near an edge, as in a supercell."}, "notes": ["Each mass is that of one parabolic band with as many electrons and the same conductivity or Seebeck coefficient.", "While one sign of carrier conducts, the coefficient depends on how the relaxation time changes with energy, and not on its length. The second set of values has scattering in proportion to the density of states, which in doped crystals missed measurements by more, nearly always falling short, and sometimes had the wrong sign.", "The highest power factor is sought among the dopings of 10¹⁷ to 10²¹ per cm³ that give the coefficient the carriers' own sign, and leave the Fermi level within 0.5 eV of the gap.", "Doping only moves the Fermi level in the static crystal's bands, which is crude at 10²¹ per cm³. Phonon drag and polarons are left out, and whether the crystal can be so doped or so heated isn't calculated.", "The remaining notes are on the crystal's structure and ground state.", "The gap in r²SCAN is typically 20 to 30% too narrow, by our tests."], "caution": "Some of these results are doubtful; see the notes after them.", "values": {"net_doping_per_cm3": [1e+18, 1e+19, 1e+20, 1e+21], "seebeck_coefficient_microvolt_per_K": {"300 K": [-555, -357, -160, -24], "600 K": [-615, -416, -218, -52], "900 K": [-651, -453, -255, -78]}, "seebeck_coefficient_with_scattering_by_density_of_states_microvolt_per_K": {"300 K": [-554, -356, -159, -20], "600 K": [-612, -414, -216, -39], "900 K": [-645, -446, -248, -57]}, "seebeck_coefficient_by_axis_microvolt_per_K": {"a": {"300 K": [-555, -357, -160, -24], "600 K": [-615, -416, -218, -51], "900 K": [-651, -452, -254, -77]}, "c": {"300 K": [null, null, null, null], "600 K": [null, null, null, null], "900 K": [null, null, null, null]}}, "conductivity_over_relaxation_time_1e18_per_ohm_m_s": {"300 K": [0.022, 0.22, 2.2, 21], "600 K": [0.022, 0.22, 2.2, 21], "900 K": [0.022, 0.22, 2.2, 21]}, "conductivity_over_relaxation_time_by_axis_1e18_per_ohm_m_s": {"a": {"300 K": [0.033, 0.33, 3.3, 31], "600 K": [0.033, 0.33, 3.3, 31], "900 K": [0.032, 0.32, 3.2, 31]}, "c": {"300 K": [null, null, null, null], "600 K": [null, null, null, null], "900 K": [null, null, null, null]}}, "fermi_level_above_the_conduction_band_bottom_eV": {"300 K": [-0.11, -0.05, 0.02, 0.3], "600 K": [-0.27, -0.15, -0.01, 0.29], "900 K": [-0.43, -0.25, -0.06, 0.29]}, "conductivity_mass_in_electron_masses": {"300 K": [1.3, 1.3, 1.3, 1.3], "600 K": [1.3, 1.3, 1.3, 1.3], "900 K": [1.3, 1.3, 1.3, 1.3]}, "seebeck_mass_in_electron_masses": {"300 K": [1.6, 1.6, 1.4, 0.81], "600 K": [1.3, 1.3, 1.2, 0.87], "900 K": [1.1, 1.1, 1.1, 0.91]}, "highest_power_factor_over_relaxation_time_1e10_W_per_m_K2_s": {"300 K": 5.6, "600 K": 11, "900 K": 17}, "doping_at_that_power_factor_per_cm3": {"300 K": 9e+19, "600 K": 2e+20, "900 K": 3e+20}, "seebeck_coefficient_at_that_power_factor_microvolt_per_K": {"300 K": -169, "600 K": -167, "900 K": -164}, "gap_of_these_bands_eV": 3.99}, "structure": {"cell": {"a": 4.374, "c": 21.475}, "sites": [["Ba", "2a", 0, 0, 0], ["Ba", "4e", 0, 0, 0.1828], ["Y", "4e", 0, 0, 0.3987], ["O", "4e", 0, 0, 0.3001], ["O", "8g", 0, 0.5, 0.0826]], "relaxed_in": "r²SCAN", "starting_structure": "a calculated one from the Materials Project"}, "ground_state": {"method": "r²SCAN", "program": "dft", "energy_above_hull_meV_per_atom": 48, "magnetic_order": "none"}, "notes_on_the_results": {"notes": ["The bands are r²SCAN's, corrected by a fit to HSE06's own levels at 40 k-points. Near the edges the fit misses a point that is left out of it by about 3 meV, on average.", "The bands have a gap of 3.99 eV, against a gap of 3.00 eV in r²SCAN with spin–orbit coupling.", "Within 0.3 eV of their bottom, the conduction bands have minima at the zone-boundary point k = (0.5, 0.5, 0) (one valley). Here k is in the reciprocal axes of the conventional cell. Valleys with a barrier of under 15 meV between them count as one. Where two bands cross, the interpolation can make the crossing look like a valley.", "The sums count the calculated bands' states within 1.2 eV of the band edges, with BoltzTraP2's limit on the Fermi function's argument (fd._FD_XMAX) set to 60. For the second set, our script finds the mean squared velocity at each energy in bins of 0.005 meV, on up to eight randomly shifted k-meshes.", "BoltzTraP2 interpolated the bands from 216 k-points that symmetry leaves distinct, and misses further points near the edges by about 1 meV. The crystal's lattice planes lie up to 10.7 Å apart, so each k-point near a band edge was put on a line of 12 across the zone, at right angles to those planes. As a check, the sums were repeated with lines of half as many, and with a Fourier series that is smoother from one line to the next, each time with other random shifts. That changes the given tables of Seebeck coefficients and conductivities by 5% or less, with a coefficient's size taken as at least 86 μV/K and at most 500. Any that it changes by over 5%, or doesn't give, is null, as is an axis's coefficient wherever its conductivity is. So is any mass or power factor that rests on one, or itself changes by over 10%, or whose best doping isn't settled. The values along an axis are null wherever it conducts under 2% as well as the best, since the fit's errors of a few meV can exceed the bands' own dispersion along it.", "The values without an axis are for grains of all orientations side by side. It can conduct under 5% as well along c as it does at best, so the coefficient there is of little use.", "The remaining notes are on the crystal's structure and ground state.", "Learned potentials relaxed some other structures of this formula and put them higher, and DFT didn't calculate them, so one may still be lower."]}, "run_times": {"this_property": ["r²SCAN+SOC single point with band energies, 3 runs (11 atoms, 64 k-points): from 10 s (bands at 12 k-points) to 19 s (bands at 77 k-points) on 16 vCPUs (AMD EPYC), summing to 40 s.", "r²SCAN+SOC single point with band energies (11 atoms, 64 k-points, bands at 6 k-points): 21 s on 4 vCPUs (AMD EPYC).", "Gaussian-process model of a hybrid's correction to the bands, 3 runs: 1 to 2 s each on 4 vCPUs (Intel Xeon), summing to 4 s.", "HSE06+SOC single point with band energies, 2 runs (11 atoms, 25 k-points, light settings): 47 s (bands at 15 k-points) and 63 s (bands at 19 k-points) on 16 vCPUs (AMD EPYC).", "r²SCAN+SOC single point with band energies (11 atoms, 64 k-points, bands at 135 k-points): 21 s on 16 vCPUs (Intel Xeon).", "BoltzTraP2, band interpolation and Boltzmann transport, 3 runs (11 atoms, 13 bands): from 23 s (115 irreducible k-points) to 31 s (216 irreducible k-points) on 4 vCPUs (AMD EPYC), summing to 81 s.", "BoltzTraP2, band interpolation and search for valleys (11 atoms, 13 bands, 87 irreducible k-points): 4 s on 4 vCPUs (AMD EPYC).", "Together these used 53 vCPU-minutes."]}}